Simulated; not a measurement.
{"formula": "Ba3HfTa4O15", "space_group": "Pc", "property": "band gap", "method": {"name": "HSE06, without phonons or spin–orbit coupling, but for the values that name the coupling", "program": "dft", "known_error": "In our tests on 25 oxides of early transition metals to which it gave 2 to 4 eV, HSE06 missed the measured gap, mostly an edge of absorption, by 0.4 eV on average, and was usually too wide."}, "notes": ["HSE06's band edges were sought on its k-mesh, at points where the ground state's bands lie at or near their edges, and where its own levels pointed to a narrower gap. So a place that symmetry doesn't fix is usually taken from those bands, and is only rough.", "The change that spin–orbit coupling makes to the gap is from HSE06 made self-consistent with it.", "Coordinates of k are in the reciprocal axes of the conventional cell."], "values": {"band_gap_eV": 3.87, "gap_type": "indirect", "valence_top_at": "zone-boundary point k = (0.5, 0.5, 0)", "conduction_bottom_at": "near k = (0, 0, 0.34)", "least_direct_gap_eV": 4.21, "least_direct_gap_at": "Γ", "band_gap_with_spin_orbit_eV": 3.84, "least_direct_gap_with_spin_orbit_eV": 4.14}, "structure": {"cell": {"a": 3.995, "b": 12.711, "c": 12.732, "beta": 89.94}, "sites": [["Ba", "2a", 0, 0.0658, 0], ["Ba", "2a", -0.0047, 0.4364, 0.317], ["Ba", "2a", 0.004, 0.249, 0.6614], ["Hf", "2a", 0.5069, 0.174, 0.4455], ["Ta", "2a", 0.4778, 0.251, 0.165], ["Ta", "2a", 0.4971, 0.4623, 0.5845], ["Ta", "2a", 0.5009, 0.0375, 0.7406], ["Ta", "2a", 0.4986, 0.3225, 0.8779], ["O", "2a", 0.007, 0.1627, 0.4649], ["O", "2a", 0.0076, 0.4601, 0.5927], ["O", "2a", 0.0078, 0.3319, 0.8713], ["O", "2a", 0.007, 0.0458, 0.7462], ["O", "2a", 0.005, 0.2482, 0.1611], ["O", "2a", 0.5085, 0.3215, 0.5287], ["O", "2a", 0.507, 0.4675, 0.9477], ["O", "2a", 0.5086, 0.3976, 0.7362], ["O", "2a", 0.5061, 0.022, 0.3843], ["O", "2a", 0.5071, 0.1063, 0.6034], ["O", "2a", 0.5071, 0.1877, 0.8036], ["O", "2a", 0.5095, 0.4044, 0.1642], ["O", "2a", 0.5094, 0.095, 0.1651], ["O", "2a", 0.5098, 0.243, 0.0074], ["O", "2a", 0.508, 0.2668, 0.3162]], "relaxed_in": "r²SCAN", "starting_structure": "a calculated one from the Materials Project"}, "ground_state": {"method": "r²SCAN", "program": "dft", "energy_above_hull_meV_per_atom": 5, "band_gap_eV": 2.91, "band_gap_with_spin_orbit_eV": 2.87, "magnetic_order": "none"}, "run_times": {"this_property": ["HSE06 single point with band energies (46 atoms, 24 k-points, bands at 6 k-points): 3.5 min on 32 vCPUs (Intel Xeon).", "HSE06 single point with band energies (46 atoms, 6 k-points, bands at 2 k-points): 52 s on 16 vCPUs (AMD EPYC).", "HSE06+SOC single point with band energies (46 atoms, 6 k-points, bands at 2 k-points): 4.4 min on 32 vCPUs (AMD EPYC).", "Together these used 4.4 vCPU-hours."]}}